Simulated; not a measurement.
{"formula": "FeSi2", "space_group": "P4/mmm", "property": "a calculation that gave no result", "of": {"calculation": "magnetocrystalline anisotropy", "settings": {"functional": "r2SCAN", "self-consistent": false}}, "method": {"name": "magnetocrystalline anisotropy, for the crystal as relaxed in r²SCAN", "program": "dft"}, "notes": ["The remaining notes are on the crystal's structure and ground state.", "A real form can lie above another if it is made at high pressure or temperature. DFT can also misrank two forms, as r²SCAN puts rutile above anatase, and hcp Co above bcc.", "r²SCAN puts the magnetic metals Cr, Fe and Co too low in energy beside many of their compounds, so one that has been made can seem unstable, most of all where that element is among its competing phases."], "caution": "The crystal's structure or ground state is in some doubt; see the notes after the results.", "structure": {"cell": {"a": 2.684, "c": 5.102}, "sites": [["Fe", "1a", 0, 0, 0], ["Si", "2h", 0.5, 0.5, 0.2708]], "relaxed_in": "r²SCAN", "starting_structure": "a calculated one from the Materials Project"}, "ground_state": {"method": "r²SCAN", "program": "dft", "energy_above_hull_meV_per_atom": 71, "magnetic_order": "ferromagnetic", "kind_of_order_is_decided_in_this_method": false}, "notes_on_the_results": {"notes": ["The anisotropy is not settled, since the spins' response to spin–orbit coupling could not be solved.", "The remaining notes are on the crystal's structure and ground state.", "The crystal lies 71 meV per atom above another structure of this formula, a measured one (COD 2106045) in space group Cmce.", "The magnetic order is undecided, since the lowest states are too close to rank with confidence. DFT often gives a metal weak moments that the real one lacks, so this one's may not be real."]}, "run_times": {"this_calculation": ["r²SCAN single point with force-theorem magnetic anisotropy (3 atoms, 1,000 k-points, spin-polarised): 18 s on 4 vCPUs (Intel Xeon).", "pymatgen, Ewald sums of magnetic dipoles: 1 s on 4 vCPUs (AMD EPYC).", "r²SCAN single point with force-theorem magnetic anisotropy, stopped by an error (3 atoms, 1,000 k-points, 8,000-point k-mesh for the non-self-consistent bands, spin-polarised): 26 s on 16 vCPUs (AMD EPYC).", "Together these used 8.2 vCPU-minutes."]}}